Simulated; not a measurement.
{"material": "amorphous SiO₂/largely crystalline HfO₂ with an oxide layer of 75% Te and 25% Dy", "family": "dipole layers between amorphous silica and largely crystalline hafnia", "design": {"dopant": "Te", "codopant": "Dy", "share": 25}, "added_cations_1e14_per_cm2": {"Dy": 1.81, "Te": 5.44}, "method": "Learned potentials made this structure. NEP89 quenched the two films, and PET-MAD relaxed them, and then, with every mass set to 25 u, melted the middle of the stack at 5000 K, held it at 3200 K for 4.5 ps, cooled it to 1400 K in 9 ps and then to 100 K, and relaxed it. r²SCAN in our DFT code at 500 eV (PAW, Γ point, dipole correction) then relaxed it for up to 12 steps, towards 0.12 eV/Å. Atoms tagged 0 stayed where the potentials put them, and those tagged 2 moved as one body. The undoped stacks' and crystalline oxides' values were calculated beforehand in our DFT code, with the same PAW files. A threshold shift is the vacuum step of a blank, which is the same stack with a layer of HfO₂, less this stack's. The learned potential is poor for open 4f shells, so it melted Y in place of Dy, and only the DFT relaxation tells the two apart. There Dy is trivalent, with its 4f electrons held in the core, so their levels are left out of the gap.", "check_against_measurements": "This method missed its check: for six elements, differences between mean shifts were 0.32 V off, where 0.25 was allowed and predicting no change gives 0.44. That supports a large change's direction, and not its size. The other quantities are unchecked. Measured with Dy alone, in other stacks: about −0.25 V from a 1 nm cap, of which an unknown share reached the interface (Van Elshocht et al., Journal of Vacuum Science and Technology B 27, 209, 2009). No measured shift was compared for Te.", "limits": "There is no silicon channel, gate metal or fixed charge, and the layer was put at the interface by hand. The potentials have no explicit long-range electrostatics. PET-MAD's energies favour large dipoles more than r²SCAN's do, so it probably exaggerates differences between layers. The slab's free faces can set its gap. The melt's height is fixed by an assumed volume for each oxide, which the added thickness mostly repeats.", "note": "This is one small glass. Its step scatters from glass to glass by 0.6 to 1.2 V, depending on the layer, so only the mean of many is a prediction. A state's shares are as our DFT code divides it among the atoms, and another division would give other shares.", "caution": "Some of these results are doubtful; see the notes after them.", "zero_of_the_shifts": "The blank only adds HfO₂ to HfO₂, which should shift nothing, yet its vacuum step lies 0.26 ± 0.05 V from that of the stack with no layer, for an unknown cause. So the zero of these shifts is unsure by about that much, and those from the blank were mostly more negative than the measured ones.", "threshold_shift_of_all_cells_V": {"mean": -0.775, "standard_error": 0.076, "cells": 127, "mean_from_the_stack_with_no_layer": -0.503}, "r2SCAN": {"vacuum_step_hafnia_less_silica_eV": -1.833, "slab_gap_eV": 3.4, "highest_filled_state_shares": {"O": 0.79, "Si": 0.0, "Hf": 0.04, "Te": 0.17, "Dy": 0.0}, "lowest_empty_state_shares": {"O": 0.44, "Si": 0.0, "Hf": 0.1, "Te": 0.45, "Dy": 0.01}, "threshold_shift_V": 0.152, "largest_force_left_eV_per_angstrom": 0.098, "dopants": {"Dy": {"effective_coordination_number": 4.55, "oxygen_bond_angstrom": 2.19, "share_of_its_oxygens_on_Si": 0.6, "share_of_its_oxygens_on_Hf": 0.3}, "Te": {"effective_coordination_number": 3.67, "oxygen_bond_angstrom": 1.958, "share_of_its_oxygens_on_Si": 0.33, "share_of_its_oxygens_on_Hf": 0.48}}, "Si_O_Si_bridges": 41, "oxygens_on_one_Si": 14, "O_O_bonds": 0}, "structure_from_the_learned_potentials": {"cell_angstrom": [10.5, 10.5, 30.0], "elements": "O O Si O O Si O Si Si O O O Si O O O O O O O O O O Si O O O O O Si Si O Si Si O O O O Si O O O O Si Si O Si Si Si O O Si Si O Si O O O Si O O O Si O Si O O Si O O O Si O O Hf O O O Hf O Hf O O O O O O Hf O O Hf O O O O O Hf O Hf O Hf O Hf O Hf Hf O Hf Hf Hf O Hf O O Hf O O Hf O Hf O Hf O O O O O O O O Hf Hf O Hf O O O O Hf O Hf O O O Te O Dy Dy O O O O O O O Te O O O O Te Te Te Te O O O", "tags": "10111001000001111011110001100110010111100010001010000010110100100001101012122121121112211211112112221122221222212121212211221221111211122221121211111111111111111111111", "positions_angstrom": [[6.592, 6.437, 10.743], [4.267, 9.809, 8.838], [3.158, 1.615, 11.583], [0.035, 7.338, 15.28], [10.453, 3.27, 13.897], [1.011, 0.326, 6.791], [6.202, 9.382, 6.918], [5.999, 3.144, 11.411], [4.406, 6.244, 7.26], [1.91, 1.123, 5.69], [3.037, 5.492, 7.65], [6.726, 3.792, 5.23], [10.164, 8.204, 6.678], [1.165, 6.54, 9.984], [4.601, 2.327, 11.58], [3.291, 0.307, 12.594], [9.959, 2.565, 11.398], [7.624, 4.59, 7.648], [2.41, 9.246, 10.644], [8.91, 0.242, 11.328], [1.99, 2.457, 12.321], [2.787, 1.19, 10.08], [8.337, 10.475, 7.908], [10.288, 6.881, 9.22], [7.386, 8.302, 8.957], [1.788, 4.005, 9.371], [7.462, 8.656, 11.578], [5.408, 3.419, 7.512], [9.9, 5.67, 8.214], [2.97, 9.198, 12.208], [8.447, 9.601, 12.408], [10.489, 1.35, 7.496], [3.357, 1.663, 6.216], [1.819, 5.153, 10.532], [8.288, 2.269, 6.577], [6.813, 9.324, 16.184], [3.3, 5.39, 11.016], [0.157, 2.172, 16.409], [7.611, 7.571, 10.382], [9.252, 4.658, 5.726], [2.946, 2.609, 7.497], [0.332, 9.541, 6.065], [4.249, 8.292, 12.381], [2.288, 4.052, 7.826], [7.985, 3.82, 6.258], [8.599, 2.178, 9.212], [8.68, 1.778, 10.836], [4.647, 9.438, 7.297], [2.788, 10.219, 9.382], [0.233, 6.815, 6.043], [1.908, 10.267, 8.015], [6.268, 4.406, 8.501], [8.918, 1.454, 7.815], [4.84, 5.424, 5.894], [9.697, 2.438, 15.102], [10.433, 8.205, 8.292], [1.792, 8.708, 13.256], [6.188, 3.746, 9.935], [7.622, 9.087, 7.572], [9.171, 7.07, 10.364], [4.16, 0.255, 6.444], [5.475, 5.844, 8.468], [0.544, 3.224, 12.376], [4.175, 7.852, 7.05], [10.364, 5.351, 6.682], [8.543, 8.26, 6.519], [1.026, 4.237, 6.824], [2.974, 5.077, 15.034], [2.718, 3.42, 15.148], [4.233, 2.712, 5.3], [7.302, 2.2, 11.586], [5.255, 3.833, 5.915], [2.604, 5.359, 16.608], [6.808, 0.86, 24.71], [4.573, 4.558, 19.534], [6.811, 4.359, 24.719], [1.557, 0.858, 24.71], [5.292, 1.48, 16.781], [2.852, 9.6, 24.341], [0.263, 10.043, 18.826], [9.695, 4.444, 19.217], [9.578, 2.607, 22.95], [8.213, 7.996, 20.573], [0.833, 4.69, 11.767], [4.596, 7.859, 17.107], [9.25, 7.859, 24.762], [6.856, 6.106, 22.758], [1.657, 2.598, 20.687], [5.7, 4.261, 21.142], [6.853, 9.609, 22.752], [1.826, 5.989, 20.679], [8.283, 0.845, 20.007], [5.888, 2.846, 18.993], [8.214, 4.539, 20.572], [6.857, 2.616, 22.756], [3.091, 9.008, 19.539], [6.964, 2.582, 17.109], [1.605, 6.104, 22.758], [2.855, 2.603, 24.344], [6.809, 7.861, 24.711], [7.099, 9.687, 20.613], [6.035, 9.466, 19.032], [8.104, 9.606, 24.336], [4.325, 9.602, 22.95], [0.191, 0.857, 23.236], [8.105, 2.605, 24.34], [5.646, 7.857, 21.116], [8.105, 6.106, 24.343], [2.854, 6.101, 24.345], [0.19, 7.856, 23.237], [3.998, 7.853, 24.768], [7.18, 6.357, 20.696], [4.003, 4.352, 24.77], [6.053, 4.253, 16.551], [5.439, 7.854, 23.24], [3.394, 3.172, 18.404], [4.327, 6.104, 22.957], [1.746, 3.366, 17.032], [1.557, 7.853, 24.713], [0.194, 4.357, 23.24], [8.445, 2.953, 18.534], [9.672, 1.12, 18.49], [9.249, 0.854, 24.761], [9.576, 9.608, 22.944], [2.698, 1.074, 20.0], [3.997, 0.848, 24.763], [1.607, 2.613, 22.757], [0.87, 7.791, 20.971], [2.986, 4.16, 20.827], [5.932, 0.947, 21.145], [4.719, 7.966, 19.137], [5.444, 4.356, 23.244], [2.652, 1.314, 16.94], [7.067, 2.567, 20.598], [0.447, 0.946, 21.164], [4.33, 2.606, 22.956], [1.603, 9.604, 22.754], [9.253, 4.355, 24.764], [5.439, 0.854, 23.238], [8.322, 0.741, 16.973], [1.464, 9.71, 20.399], [1.56, 4.356, 24.718], [7.506, 10.026, 13.729], [9.577, 6.106, 22.954], [0.488, 6.436, 17.254], [5.954, 6.091, 19.135], [4.88, 6.296, 11.963], [3.931, 1.417, 14.976], [2.115, 5.993, 14.035], [8.266, 3.085, 15.54], [9.306, 6.197, 18.293], [3.502, 6.326, 19.673], [9.662, 8.816, 13.141], [4.521, 5.348, 14.461], [0.36, 4.393, 21.056], [8.561, 9.943, 15.387], [0.534, 2.715, 18.916], [1.14, 5.346, 18.869], [4.194, 9.797, 15.129], [9.44, 0.956, 14.476], [0.541, 7.264, 13.466], [6.274, 4.36, 14.605], [5.316, 8.378, 15.461], [3.998, 1.233, 18.339], [0.103, 4.661, 16.693], [5.641, 2.622, 14.417], [5.974, 4.363, 12.46]]}, "structure_after_r2SCAN": {"cell_angstrom": [10.5, 10.5, 30.0], "elements": "O O Si O O Si O Si Si O O O Si O O O O O O O O O O Si O O O O O Si Si O Si Si O O O O Si O O O O Si Si O Si Si Si O O Si Si O Si O O O Si O O O Si O Si O O Si O O O Si O O Hf O O O Hf O Hf O O O O O O Hf O O Hf O O O O O Hf O Hf O Hf O Hf O Hf Hf O Hf Hf Hf O Hf O O Hf O O Hf O Hf O Hf O O O O O O O O Hf Hf O Hf O O O O Hf O Hf O O O Te O Dy Dy O O O O O O O Te O O O O Te Te Te Te O O O", "tags": "10111001000001111011110001100110010111100010001010000010110100100001101012122121121112211211112112221122221222212121212211221221111211122221121211111111111111111111111", "positions_angstrom": [[6.618, 6.598, 10.846], [4.267, 9.809, 8.838], [3.315, 1.755, 11.511], [0.163, 7.258, 14.839], [10.917, 3.62, 13.805], [1.011, 0.326, 6.791], [6.202, 9.382, 6.918], [6.148, 3.254, 11.442], [4.406, 6.244, 7.26], [1.91, 1.123, 5.69], [3.037, 5.492, 7.65], [6.726, 3.792, 5.23], [10.164, 8.204, 6.678], [1.249, 6.642, 9.853], [4.761, 2.45, 11.736], [3.397, 0.498, 12.548], [10.017, 2.821, 11.389], [7.624, 4.59, 7.648], [2.4, 9.42, 10.679], [9.164, 0.404, 11.264], [2.126, 2.651, 12.089], [3.027, 1.295, 9.998], [8.337, 10.475, 7.908], [10.288, 6.881, 9.22], [7.386, 8.302, 8.957], [1.8, 4.028, 9.365], [7.67, 8.831, 11.556], [5.408, 3.419, 7.512], [9.9, 5.67, 8.214], [3.138, 9.416, 12.173], [8.773, 9.715, 12.3], [10.489, 1.35, 7.496], [3.357, 1.663, 6.216], [1.945, 5.281, 10.395], [8.288, 2.269, 6.577], [7.437, 9.729, 16.15], [3.447, 5.506, 10.787], [0.708, 2.55, 16.27], [7.669, 7.669, 10.415], [9.252, 4.658, 5.726], [2.946, 2.609, 7.497], [0.332, 9.541, 6.065], [4.442, 8.537, 12.207], [2.288, 4.052, 7.826], [7.985, 3.82, 6.258], [8.599, 2.178, 9.212], [8.803, 1.921, 10.832], [4.647, 9.438, 7.297], [2.822, 10.303, 9.367], [0.233, 6.815, 6.043], [1.908, 10.267, 8.015], [6.268, 4.406, 8.501], [8.918, 1.454, 7.815], [4.84, 5.424, 5.894], [10.184, 2.839, 15.013], [10.433, 8.205, 8.292], [2.073, 8.907, 13.33], [6.245, 3.758, 9.933], [7.622, 9.087, 7.572], [9.2, 7.062, 10.384], [4.16, 0.255, 6.444], [5.475, 5.844, 8.468], [0.731, 3.447, 12.232], [4.175, 7.852, 7.05], [10.364, 5.351, 6.682], [8.543, 8.26, 6.519], [1.026, 4.237, 6.824], [3.531, 5.451, 14.788], [3.338, 3.795, 14.895], [4.233, 2.712, 5.3], [7.437, 2.3, 11.626], [5.255, 3.833, 5.915], [3.124, 5.761, 16.333], [7.49, 1.681, 24.401], [5.176, 5.322, 19.238], [7.493, 5.18, 24.411], [2.238, 1.678, 24.401], [5.89, 1.97, 16.668], [3.534, 10.421, 24.032], [0.911, 10.749, 18.586], [10.31, 5.166, 18.853], [10.26, 3.428, 22.642], [8.818, 8.753, 20.2], [0.976, 4.923, 11.664], [5.128, 8.464, 16.793], [9.931, 8.68, 24.453], [7.538, 6.927, 22.449], [2.327, 3.409, 20.394], [6.351, 5.103, 20.825], [7.534, 10.43, 22.444], [2.416, 6.802, 20.356], [8.894, 1.559, 19.792], [6.474, 3.598, 18.734], [8.848, 5.348, 20.205], [7.539, 3.437, 22.447], [3.714, 9.826, 19.178], [7.498, 3.177, 16.885], [2.286, 6.924, 22.449], [3.536, 3.424, 24.035], [7.49, 8.682, 24.402], [7.688, 10.434, 20.308], [6.589, 10.257, 18.733], [8.786, 10.427, 24.027], [5.006, 10.423, 22.642], [0.872, 1.678, 22.927], [8.787, 3.426, 24.031], [6.266, 8.649, 20.799], [8.787, 6.927, 24.034], [3.535, 6.922, 24.036], [0.872, 8.677, 22.928], [4.68, 8.674, 24.459], [7.78, 7.118, 20.367], [4.684, 5.173, 24.461], [6.65, 4.876, 16.301], [6.12, 8.675, 22.931], [3.942, 3.79, 18.234], [5.009, 6.925, 22.648], [2.354, 3.801, 16.797], [2.238, 8.674, 24.404], [0.875, 5.178, 22.932], [9.027, 3.601, 18.311], [10.306, 1.796, 18.282], [9.931, 1.675, 24.452], [10.258, 10.428, 22.636], [3.371, 1.794, 19.921], [4.679, 1.669, 24.454], [2.289, 3.434, 22.448], [1.508, 8.617, 20.733], [3.619, 4.994, 20.545], [6.551, 1.75, 20.841], [5.317, 8.719, 18.807], [6.126, 5.177, 22.935], [3.315, 1.813, 16.827], [7.722, 3.33, 20.288], [1.054, 1.768, 20.849], [5.011, 3.427, 22.648], [2.285, 10.425, 22.445], [9.934, 5.176, 24.455], [6.12, 1.675, 22.929], [8.878, 1.243, 16.858], [2.115, 10.504, 20.152], [2.242, 5.177, 24.41], [8.058, 10.157, 13.733], [10.259, 6.927, 22.645], [0.936, 6.98, 16.77], [6.546, 6.864, 18.811], [4.848, 6.455, 11.968], [4.626, 1.88, 14.844], [2.709, 6.26, 13.682], [8.874, 3.66, 15.448], [9.762, 6.821, 17.722], [4.093, 7.108, 19.352], [10.076, 8.899, 12.773], [5.097, 5.801, 14.332], [1.004, 5.158, 20.742], [9.122, 10.375, 15.392], [1.172, 3.439, 18.654], [1.575, 6.338, 18.618], [5.018, 10.298, 14.746], [9.781, 1.389, 14.368], [0.873, 7.446, 13.112], [6.861, 4.848, 14.361], [6.02, 8.849, 15.207], [4.638, 1.84, 18.259], [0.694, 5.089, 16.608], [6.442, 3.033, 14.465], [6.111, 4.528, 12.415]]}, "notes_on_the_results": {"known_limit": "Where our DFT code holds a lanthanide's 4f shell in the core, it uses pslibrary's PAW files with an added f projector. That projector was set by agreement with VASP, so a repeat in VASP isn't wholly independent. "}, "run_times": ["melt and quench of 2 cells with the learned potential PET-MAD, 64 runs (167 atoms): 2,079 to 9,464 s each on 4 vCPUs (AMD EPYC, Intel Xeon).", "r²SCAN relaxation in our DFT code, 127 runs (167 atoms): 166 to 764 s each on 16 vCPUs (AMD EPYC, Intel Xeon).", "HSE06 single point in our DFT code, 4 runs (167 atoms): 463 to 773 s each on 16 vCPUs (AMD EPYC)."]}